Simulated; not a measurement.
{"formula": "Ti2FePdSb2", "space_group": "I-42d", "property": "a calculation that gave no result", "of": {"calculation": "a core-hole calculation", "settings": {"element": "Fe", "functional": "hse06"}}, "method": {"name": "a core-hole calculation in HSE06, for the crystal as relaxed in r²SCAN", "program": "dft"}, "notes": ["The remaining notes are on the crystal's structure and ground state.", "r²SCAN's large moments can open a gap in a chalcogenide or pnictide of Fe, Co or Ni that is really a metal, as FeSe is, though a real gap may also be over twice as wide.", "r²SCAN can choose the wrong magnetic order, or give one to a crystal that really has none."], "structure": {"cell": {"a": 6.061, "c": 11.979}, "sites": [["Ti", "8d", 0.2342, 0.25, 0.125], ["Fe", "4a", 0, 0, 0], ["Pd", "4b", 0, 0, 0.5], ["Sb", "8d", 0.7635, 0.25, 0.125]], "relaxed_in": "r²SCAN", "starting_structure": "a calculated one from the Open Quantum Materials Database"}, "ground_state": {"method": "r²SCAN", "program": "dft", "energy_above_hull_meV_per_atom": 0, "magnetic_order": "ferrimagnetic"}, "notes_on_the_results": {"notes": ["The supercell needed more memory than a run is given here."]}, "run_times": {"this_calculation": ["HSE06 single point (12 atoms, 32 k-points, spin-polarised): 43 s on 16 vCPUs (AMD EPYC).", "HSE06 ΔSCF core-level binding energy from a ground state and a core-hole run, out of memory (48 atoms, 36 k-points, spin-polarised): 21 s on 32 vCPUs (AMD EPYC).", "Together these used 23 vCPU-minutes."]}}